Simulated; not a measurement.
{"formula": "Eu2(CN2)Cl2", "space_group": "C2/m", "property": "Bader charges", "method": {"name": "r²SCAN, with Bader's analysis of the density", "program": "our DFT code", "known_error": "In our tests on over 100 crystals, our DFT code's and VASP's mean charges of an element differed by 0.01 e in the median, and by about 0.3 e at most, in perchlorates, where our DFT code's match a calculation with all the electrons."}, "notes": ["A Bader charge is not an oxidation state: in a salt it's usually smaller, and in an alloy it also counts how the atoms share the space.", "Our own script averages the atoms' charges, and gives any maximum of the density on a bond between two like atoms of a non-metal or metalloid to those atoms.", "The remaining notes are on the crystal's structure and ground state.", "r²SCAN can make the volume of a compound of divalent Eu 5% too small.", "r²SCAN puts europium's filled 4f states too high, so the real gap may be much wider than r²SCAN's.", "r²SCAN can choose the wrong magnetic order, or give one to a crystal that really has none."], "values": {"mean_charges_e": {"Eu": 1.6, "C": 1.72, "N": -1.64, "Cl": -0.81}, "mean_basin_volumes_Å3": {"Eu": 20.0, "C": 6.5, "N": 17.3, "Cl": 30.9}}, "structure": {"cell": {"a": 9.626, "b": 4.192, "c": 7.188, "beta": 98.31}, "sites": [["Eu", "4i", 0.3185, 0, 0.23], ["C", "2a", 0, 0, 0], ["N", "4i", 0.1158, 0, 0.9466], ["Cl", "4i", 0.3714, 0, 0.6501]], "relaxed_in": "r²SCAN", "starting_structure": "a measured one from the Crystallography Open Database"}, "ground_state": {"method": "r²SCAN", "program": "our DFT code", "energy_above_hull_meV_per_atom": 0, "magnetic_order": "ferromagnetic"}, "run_times": {"this_property": ["Our DFT code, r²SCAN single point with Bader charges (7 atoms, 320 k-points, spin-polarised): 16 s on 16 vCPUs (AMD EPYC)."]}}